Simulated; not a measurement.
{"formula": "LaRuAl4Si2", "space_group": "P4/mmm", "property": "Mössbauer parameters", "of": {"nucleus": "99Ru"}, "method": {"name": "r²SCAN", "program": "dft", "known_error": "In our tests its isomer shifts missed 11 measured ones by 0.06 mm/s on average, of a range of 1.9."}, "notes": ["The parameters are for atoms at rest. Velocities are for the γ ray of 89.4 keV. The coupling is eQVzz, for the excited level's tabulated quadrupole moment Q of +231 mb (Stone, IAEA, INDC(NDS)-0833, 2021).", "The isomer shift is against Ru metal, from the density at the nucleus by a straight line that is fitted to the measured shifts of 11 sites. Four of those are complex ions, which we calculated in salts of our own choice. We haven't compared this nucleus's calculated couplings with measured ones."], "caution": "Some of these results are doubtful; see the notes after them.", "structure": {"cell": {"a": 4.208, "c": 8.238}, "sites": [["La", "1a", 0, 0, 0], ["Ru", "1b", 0, 0, 0.5], ["Al", "4i", 0, 0.5, 0.3359], ["Si", "2h", 0.5, 0.5, 0.1415]], "relaxed_in": "r²SCAN", "starting_structure": "a calculated one, made by putting other elements into a structure from the Materials Project or the Crystallography Open Database and relaxing it with the learned potential PET-OMat"}, "values": {"sites": {"Ru": {"isomer_shift_mm_per_s": -0.11, "quadrupole_coupling_mm_per_s": -0.12, "Vzz_1e21_V_per_m2": -1.55, "asymmetry": 0, "Vzz_axis": "along c"}}}, "ground_state": {"method": "r²SCAN", "program": "dft", "energy_above_hull_meV_per_atom": 5, "magnetic_order": "none"}, "notes_on_the_results": {"notes": ["At Ru, a coarser mesh of k-points changes the quadrupole coupling by 0.01 mm/s.", "By Löwdin's projections, Ru's d orbitals hold 7.85 electrons, and dxy + dx²−y² − (dxz + dyz)/2 − dz² is +0.07, with z along the axis of Vzz. These counts move charge from anions to cations, so they compare only between sites with like neighbours, and to about 0.03 electron. A positive imbalance makes Vzz more positive, but uneven p orbitals, which aren't counted, often outweigh it."]}, "run_times": {"this_property": ["r²SCAN single point with electric field gradients (8 atoms, 2,700 k-points): 11 s on 16 vCPUs (AMD EPYC).", "r²SCAN single point with electric field gradients (8 atoms, 1,280 k-points): 15 s on 4 vCPUs (AMD EPYC).", "r²SCAN single point (8 atoms, 576 k-points): 12 s on 4 vCPUs (AMD EPYC).", "Together these used 4.7 vCPU-minutes."]}}